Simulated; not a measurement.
{"subject": "Segregation of C as an interstitial to the coincidence interface of Pnma NiSi(010) with two sheets of graphene", "series": ["Guests as interstitials at the coincidence interface of Pnma NiSi(010) with two sheets of graphene, in which the guest changes", "C as an interstitial at the interfaces of NiSi (MnP type), in which the other material or the faces that meet changes"], "method": "Plane-wave PAW r²SCAN+rVV10, at a cutoff of 480 eV, with no spin–orbit coupling, zero-point energy or entropy. The periodic cell has 214 sites and one guest for every 1.13 nm² of the interface, 7.5 Å from its images. Its size is fixed, and its second interface, whose atoms are held, is 15.1 Å away across the NiSi. The learned potential PET-MAD proposed forms at the interface from 66 starts. r²SCAN+rVV10 relaxed 6 of those forms, mostly the likeliest to be lowest. The perfect crystal, in a cell of 96 sites, was searched likewise. Throughout, the perfect crystal included, the guest is an added atom. It may prefer another sort of site, which isn't compared here. A guest beside a vacancy wasn't tried, and a large one may lie lower there. Nor was it tried on the sites of the C or inside that, where it may lie lower. Relaxations ran to 0.015 eV/Å, looser than the program's default, on 3 k-points with a Gaussian smearing of 0.25 eV. Each energy is a single point on 24 k-points, at a smearing of 0.15 eV, with a search for lower electronic states, extrapolated to no smearing. In those the program solves a few k-points and interpolates to the rest, which isn't its default, and the search's trials take a coarser mesh. The other cells' meshes are about as dense. The other methods are such single points on r²SCAN+rVV10's lowest structures, scaled to their own volume of NiSi: rev-vdW-DF2 (390 eV, lengths × 1.009) and RPBE+D4 (390 eV, lengths × 0.9953). Neighbours are an element's atoms up to 1.25 times as far as its nearest. A segregation energy is a form's energy less that of the guest's lowest form in the perfect crystal, so a negative one means that the interface binds it. Whether the guest would dissolve or precipitate isn't tested.", "known_errors": "In our tests on 6 cases at interfaces, twice the area moved the lowest segregation energy by 0.04 eV on average (8% of the mean size, and at most 0.11 eV), and the change in the work of separation by 0.07 eV on average (8% of the mean size, and at most 0.18 eV). Harder searches on other potentials found a form over 0.05 eV lower, in the bulk or at the interface, in none of 20 random cases, and on the faces in 4 of 20. None of those tests had a compound wire or SiO2. An added guest in a conducting compound has many forms. ", "lab_check": "Too few measurements could be compared to pass or fail our segregation energies at interfaces. Against the only one, a loosely measured enthalpy at Al's interface with Al₂O₃, r²SCAN bound the guest too weakly, by 57% of the measured size.", "clean_interface": {"method": "r²SCAN+rVV10", "surface_cells_of_wire_and_partner": [4, 21], "angle_between_their_shortest_lattice_vectors_deg": 12.6, "wire_strain_percent": 0, "partner_principal_strains_percent": [2.4, 1.0], "wire_thickness_A": 15.1, "partner_thickness_A": 6.9, "wire_atoms_in_a_full_layer": 16, "wire_atoms_added_at_the_interface": 2, "wires_outer_layers": [{"atoms": 18, "spacing_from_the_partners_first_layer_A": 3.51}], "pairs_across_the_interface": {"Ni-C": {"shortest_A": 3.1}, "Si-C": {"shortest_A": 3.19}}, "work_of_separation_J_m2": 0.41, "parted_face": "The faces keep the interface's own arrangement or number of atoms, so they aren't both perfect.", "work_of_adhesion_against_a_perfect_face_J_m2": 0.42, "work_of_parting_one_layer_within_the_wire_J_m2": 3.27, "found_by": "learned potentials' searches over translations and the number of the wire's formula units, with the lowest forms relaxed in r²SCAN+rVV10. The orientation and termination were chosen, and the interface was kept sharp."}, "in_the_perfect_crystal": [{"form": "interstitial", "r²SCAN+rVV10": {"nearest_site_of_the_clean_cell_A": 1.54, "guest_to_neighbours_A": {"Si": [1.81, 1.89], "Ni": [1.9, 1.92, 1.99]}, "guest_Voronoi_volume_A3": 8.2, "largest_move_of_the_host_A": 0.4, "guest_Bader_charge_e": -2.1, "guest_Hirshfeld_moment_muB": 0.0}, "rev-vdW-DF2": {"guest_Hirshfeld_moment_muB": 0.0}, "RPBE+D4": {"guest_Hirshfeld_moment_muB": 0.0}}, {"form": "near a site of Ni, whose atom it has pushed into a hole", "r²SCAN+rVV10": {"site_without_the_guest": {"neighbours": "6 Si at a mean 2.33 Å and 4 Ni at a mean 2.66 Å", "Voronoi_volume_A3": 11.4}, "guest_off_that_site_A": 0.78, "guest_to_neighbours_A": {"Si": [1.91, 1.91, 2.11, 2.17], "Ni": [2.02, 2.05]}, "guest_Voronoi_volume_A3": 9.1, "largest_move_of_the_host_but_for_the_pushed_atom_A": 0.27, "guest_Bader_charge_e": -2.26, "guest_Hirshfeld_moment_muB": 0.0, "above_the_lowest_eV": 0.16}}], "at_the_interface": [{"form": "interstitial, 1.3 Å from the plane", "such_places_per_nm2": 0.88, "r²SCAN+rVV10": {"nearest_site_of_the_clean_cell_A": 1.7, "guest_to_neighbours_A": {"Si": [1.82, 1.88], "Ni": [1.95, 1.98, 2.21]}, "guest_Voronoi_volume_A3": 11.2, "largest_move_of_the_host_A": 0.27, "guest_Bader_charge_e": -2.0, "guest_Hirshfeld_moment_muB": 0.0, "segregation_energy_eV": -2.59}, "rev-vdW-DF2": {"guest_Hirshfeld_moment_muB": 0.0}, "RPBE+D4": {"guest_Hirshfeld_moment_muB": 0.0}}, {"form": "interstitial, 1.3 Å from the plane", "such_places_per_nm2": 0.88, "r²SCAN+rVV10": {"nearest_site_of_the_clean_cell_A": 1.76, "guest_to_neighbours_A": {"Si": [1.81, 1.82], "Ni": [1.94, 2.15]}, "guest_Voronoi_volume_A3": 13.4, "largest_move_of_the_host_A": 0.21, "guest_Bader_charge_e": -2.03, "guest_Hirshfeld_moment_muB": 0.0, "segregation_energy_eV": -2.57}}, {"form": "interstitial, 1.3 Å from the plane", "such_places_per_nm2": 0.88, "r²SCAN+rVV10": {"nearest_site_of_the_clean_cell_A": 1.82, "guest_to_neighbours_A": {"Si": [1.8, 1.82], "Ni": [1.94, 2.18]}, "guest_Voronoi_volume_A3": 13.3, "largest_move_of_the_host_A": 0.21, "guest_Bader_charge_e": -2.03, "guest_Hirshfeld_moment_muB": 0.0, "segregation_energy_eV": -2.57}}, {"form": "interstitial, 1.3 Å from the plane", "such_places_per_nm2": 0.88, "r²SCAN+rVV10": {"nearest_site_of_the_clean_cell_A": 1.71, "guest_to_neighbours_A": {"Si": [1.81, 1.84], "Ni": [2.0, 2.17, 2.17]}, "guest_Voronoi_volume_A3": 11.9, "largest_move_of_the_host_A": 0.2, "guest_Bader_charge_e": -2.03, "guest_Hirshfeld_moment_muB": 0.0, "segregation_energy_eV": -2.33}}, {"form": "interstitial, 1.4 Å from the plane", "such_places_per_nm2": 0.88, "r²SCAN+rVV10": {"nearest_site_of_the_clean_cell_A": 1.38, "guest_to_neighbours_A": {"Si": [1.81, 1.82], "Ni": [1.92, 2.14]}, "guest_Voronoi_volume_A3": 12.7, "largest_move_of_the_host_A": 0.49, "guest_Bader_charge_e": -2.01, "guest_Hirshfeld_moment_muB": 0.0, "segregation_energy_eV": -2.32}}, {"form": "interstitial, 1.3 Å from the plane", "such_places_per_nm2": 0.88, "r²SCAN+rVV10": {"nearest_site_of_the_clean_cell_A": 1.41, "guest_to_neighbours_A": {"Si": [1.77, 1.79], "Ni": [1.94, 2.14]}, "guest_Voronoi_volume_A3": 12.7, "largest_move_of_the_host_A": 0.42, "guest_Bader_charge_e": -2.12, "guest_Hirshfeld_moment_muB": 0.0, "segregation_energy_eV": -2.17}}], "lowest_form": {"segregation_energy_eV": {"r²SCAN+rVV10": -2.59, "rev-vdW-DF2": -2.31, "RPBE+D4": -2.61}, "agreement": "The methods agree on the sign. In r²SCAN+rVV10, rev-vdW-DF2 and RPBE+D4 the interface binds the guest. They span 0.30 eV, or 11% of the largest."}, "cohesion": {"method": "The cell is parted between its two materials by 13 Å of vacuum, with a dipole correction, and relaxed. The change in the work of separation is the guest's energy on the faces less that in its lowest form at the interface (Rice and Wang's measure), so a positive one strengthens it and a negative one embrittles it. This is ideal brittle parting, with no plasticity, and it matters only as far as the guest gathers there. r²SCAN+rVV10 relaxed 7 of the potential's forms on the faces. The two materials stay joined at the cell's second interface.", "lab_check": "This sort missed its lab check, of the sign of a guest's effect on adhesion. With the guest in the lowest form that counted on either face, r²SCAN (in some cases r²SCAN+rVV10) had the right sign in 12 of 13 cases where it lowers a measured adhesion, and in 6 of 11 where it raises one (3 of 11 before we found values on oxides' faces unsound, and stopped counting them). With the guest kept on the wire's face those were 9 of 13 and 9 of 11. Most of the measurements are loose, and a bare face can be far more reactive than a real one.", "with_the_guest_on_the_face_of_the_wire": {"form": "added, in the outermost plane of the face of NiSi", "r²SCAN+rVV10": {"guest_to_neighbours_A": {"Si": [1.82, 1.88], "Ni": [1.94, 1.99, 2.24]}, "largest_move_of_the_host_A": 0.28, "guest_Bader_charge_e": -2.0, "guest_Hirshfeld_moment_muB": 0.0, "change_in_work_function_eV": 0.01, "segregation_energy_eV": -2.61}, "rev-vdW-DF2": {"guest_Hirshfeld_moment_muB": 0.0}, "RPBE+D4": {"guest_Hirshfeld_moment_muB": 0.0}, "change_in_work_of_separation_eV_per_guest": {"r²SCAN+rVV10": -0.02, "rev-vdW-DF2": 0.0, "RPBE+D4": -0.01}, "at_this_coverage": {"r²SCAN+rVV10": {"J_m2": 0.0, "percent_of_the_clean_work": -0.7}}, "agreement": "In r²SCAN+rVV10, rev-vdW-DF2 and RPBE+D4 the value is within 0.05 eV of zero."}, "with_the_guest_on_the_face_of_the_other_material": {"form": "added, 1.6 Å beyond the outermost plane of the face of C", "r²SCAN+rVV10": {"guest_to_neighbours_A": {"C": [1.51, 1.51]}, "largest_move_of_the_host_A": 0.32, "guest_Bader_charge_e": -0.01, "guest_Hirshfeld_moment_muB": 0.19, "change_in_work_function_eV": 0.69, "segregation_energy_eV": 3.29}, "rev-vdW-DF2": {"guest_Hirshfeld_moment_muB": 0.17}, "RPBE+D4": {"guest_Hirshfeld_moment_muB": 0.18}, "change_in_work_of_separation_eV_per_guest": {"r²SCAN+rVV10": 5.88, "rev-vdW-DF2": 5.46, "RPBE+D4": 5.79}, "at_this_coverage": {"r²SCAN+rVV10": {"J_m2": 0.83, "percent_of_the_clean_work": 202.8}}, "agreement": "The methods agree on the sign. In r²SCAN+rVV10, rev-vdW-DF2 and RPBE+D4 it raises the work of this parting, which isn't the easiest. They span 0.42 eV, or 7% of the largest."}}, "structure": {"about": "The lowest form at the interface, relaxed in r²SCAN+rVV10, in Å, from the guest outwards. The interface is normal to z.", "cell": [[5.098, 5.557, 0.0], [-10.196, 11.113, 0.0], [0.399, -1.539, 21.963]], "atoms": "C 0.00 0.00 0.00; Si -1.73 -0.35 -0.43; Si 0.86 1.61 -0.45; Ni 1.91 -0.38 0.00; Ni 0.09 -1.89 -0.59; Ni 0.04 0.19 -2.20; Si 1.76 -1.36 -2.13; C -0.49 0.56 3.03; C -0.81 -0.85 3.03; C 0.89 1.00 3.03; Si -0.86 2.33 -2.23; Ni 2.61 0.84 -2.08; Ni -2.55 0.87 -2.22; C 0.24 -1.82 3.03; Ni -2.45 -2.51 -0.67; C 1.94 0.03 3.02; C 1.62 -1.38 3.03; C -1.54 1.53 3.01; Ni 0.08 3.68 -0.72; Ni -2.40 2.96 -0.71; Si -0.82 -3.18 -2.15; C -2.18 -1.29 3.01; Ni 2.97 -2.63 -0.63; C 1.21 2.41 3.01; Si 1.03 -3.91 -0.56; Si 4.03 -0.48 -0.40; Si -1.54 -0.40 -3.83; Si 1.03 1.41 -3.82; Si -3.42 -1.26 -2.20; Ni 0.14 -1.91 -3.86; C -2.91 1.09 3.01; C -1.22 2.94 3.00; C -3.24 -0.32 3.00; C -0.08 -3.23 3.03; Si -4.14 1.57 -0.55; C 3.32 0.47 3.03; C 0.16 3.38 3.00; C 2.67 -2.35 3.05; C -2.51 -2.70 3.01; C -1.46 -3.67 3.02; Si 3.51 -0.38 -3.82; Ni -2.43 -2.60 -3.81; C 0.97 -4.20 3.05; Ni 0.11 3.64 -3.85; C 4.37 -0.50 3.06; Ni 2.68 -2.60 -3.85; C 2.35 -3.76 3.05; C -3.97 2.06 3.01; Si -1.69 5.09 -0.53; C 4.04 -1.91 3.07; C -2.27 3.91 3.01; Ni -2.44 2.94 -3.92; Ni 0.04 0.17 -5.54; Ni -5.12 0.25 -2.14; C 0.48 4.79 2.99; Si 1.01 -4.08 -3.91; Ni 0.04 -5.32 -2.33; Ni 2.58 -4.76 -2.15; Si -4.15 1.45 -3.85; Si -3.38 4.22 -2.28; C -3.64 3.47 3.02; Si 4.31 -3.28 -2.28; Si 5.29 -2.65 -0.10; Si 1.73 -1.33 -5.52; Si -0.81 2.35 -5.51; Ni -2.51 0.84 -5.51; Ni 2.58 0.86 -5.52; Ni -4.85 3.78 -0.60; Ni 1.21 -6.11 -0.23; C -5.34 1.62 3.01; C 0.45 -0.37 6.36; Si -0.84 -3.17 -5.50; C -1.94 5.32 3.02; C 0.65 -5.61 3.06; C -0.92 -0.82 6.35; C 0.78 1.04 6.36; C -0.57 5.76 3.01; C 3.40 -4.73 3.06; Si -3.37 -1.35 -5.49; C 5.10 -2.88 3.07; Si -1.55 5.15 -3.89; C -1.98 0.16 6.36; C -0.28 2.01 6.36; C 1.50 -1.34 6.37; C -1.65 1.57 6.35; Ni 5.18 -1.94 -3.95; Si -5.98 2.45 -2.13; C -1.25 -2.23 6.35; C 2.15 1.48 6.36; C 1.18 -2.75 6.37; C 2.88 -0.90 6.38; C 4.77 -4.29 3.06; C -0.19 -3.20 6.36; Si 3.47 -6.20 -0.57; C -4.70 4.44 3.03; C 3.20 0.51 6.37; C -3.35 -0.29 6.35; C 0.05 3.42 6.36; Ni -2.54 6.42 -2.29; Ni -5.00 3.62 -3.91; Si -3.86 6.20 -0.32; Si -1.56 -0.42 -7.18; C -2.70 2.54 6.36; C -2.62 -2.67 6.35; Si 0.99 1.45 -7.19; Ni 0.12 -1.92 -7.19; C 1.70 -6.58 3.06; Si 1.58 -6.97 -2.32; C 3.07 -6.14 3.05; C -3.68 -1.70 6.35; C -6.39 2.59 3.03; Ni 5.12 0.18 -5.55; C 6.47 -2.44 3.06; C -3.00 6.29 3.04; Si 4.24 -3.22 -5.56; C 2.23 -3.73 6.39; Ni 2.57 -4.71 -5.56; C 3.93 -1.87 6.40; Si -3.40 4.22 -5.55; C -4.40 0.68 6.36; C -1.00 4.39 6.36; C -4.08 2.09 6.36; C -2.38 3.95 6.36; C -6.07 4.00 3.04; C -0.52 -4.61 6.38; C -4.37 5.85 3.05; Si 3.50 -5.99 -3.88; Ni 0.04 5.72 -5.54; Ni -5.11 5.68 -2.27; Ni 7.52 -2.70 -0.71; Si 3.52 -0.42 -7.19; Ni 0.14 3.62 -7.18; C 3.61 -3.28 6.40; Ni 2.66 -2.60 -7.20; Ni -2.42 2.94 -7.18; Ni 2.68 2.95 -7.18; Si 6.06 -4.14 -3.91; Si 0.97 -4.10 -7.20; Si -4.10 1.43 -7.19; C 1.91 -5.14 6.40; C 5.31 -1.43 6.40; Si -5.93 2.34 -5.55; C 0.53 -5.58 6.39; C -0.68 5.80 6.36; C -2.67 7.70 3.04; C -5.13 3.07 6.38; C -3.43 4.92 6.38; Ni 0.04 0.17 -8.83; Ni -2.52 6.40 -5.56; Si -1.56 5.12 -7.20; Ni -7.54 2.92 -3.92; C 4.66 -4.26 6.40; Si 1.70 -6.90 -5.56; Ni 5.21 -1.93 -7.20; Si 1.71 -1.33 -8.88; C -4.81 4.48 6.39; Si -0.83 2.36 -8.86; Ni -2.51 0.85 -8.83; Ni 2.58 0.86 -8.84; C 2.96 -6.11 6.40; C 6.36 -2.40 6.39; C -1.73 6.77 6.37; Si -0.84 -3.19 -8.87; Ni -5.09 5.71 -5.57; Ni -4.98 3.62 -7.21; C -6.51 2.62 6.38; C -3.11 6.33 6.38; Si -3.37 -1.34 -8.86; C 4.34 -5.67 6.39; C 6.04 -3.81 6.39; Si -0.40 0.76 9.82; Ni 0.41 -1.36 9.90; Si 3.52 -6.00 -7.22; Ni -2.13 -0.69 9.89; C 2.64 -7.52 6.39; Ni 5.12 0.17 -8.83; Ni 2.58 -4.71 -8.85; Ni 2.96 -0.69 9.89; Si 4.26 -3.21 -8.88; Si -3.37 4.20 -8.87; Si 2.13 -2.81 9.83; Ni 0.04 5.71 -8.83; Si -2.96 2.74 9.83; Si -2.95 -2.81 9.82; Si -1.55 -0.41 -10.53; Si 1.01 1.43 -10.53; Ni 0.11 -1.94 -10.52; Ni 0.42 4.18 9.90; Si -4.12 7.00 -7.21; Si -5.93 2.34 -8.87; Si -0.41 -4.80 9.82; Ni 0.13 3.61 -10.52; Si 3.55 -0.41 -10.53; Ni 2.66 -2.60 -10.53; Ni -2.43 2.95 -10.52; Ni -2.51 6.40 -8.85; Ni -2.13 4.85 9.91; Ni 2.67 2.96 -10.52; Si -5.50 0.74 9.83; Si 1.00 -4.12 -10.53; Si 1.71 -6.90 -8.88; Si -4.08 1.42 -10.53; Ni -2.43 8.49 -7.21; Ni 5.50 -1.37 9.90; Ni -5.06 5.71 -8.85; Ni -4.68 4.18 9.90; Si -1.54 5.13 -10.53; Ni 5.21 -1.94 -10.52; Si 4.69 -4.82 9.84; Ni 2.96 -6.25 9.91; Ni -4.98 3.61 -10.52; Si 3.55 -5.98 -10.53; Si 2.14 -8.37 9.83; Si -4.09 6.98 -10.53; Ni -2.43 8.51 -10.53"}, "run_times": ["r²SCAN+rVV10 stresses of the perfect crystal, for its lattice, in the DFT code (8 atoms): 113 s on 16 vCPUs (AMD EPYC).", "relaxations with the learned potential PET-MAD, which propose the guest's sites, 3 runs (96 to 214 atoms): 183 to 1,029 s each on 16 vCPUs (AMD EPYC, Intel Xeon).", "r²SCAN+rVV10 relaxation, 15 runs (96 to 215 atoms): 108 to 2,424 s each on 8 vCPUs (AMD EPYC, Intel Xeon).", "r²SCAN+rVV10 single point, with a search for lower electronic states, in the DFT code, 3 runs (96 to 97 atoms): 533 to 674 s each on 8 vCPUs (AMD EPYC, Intel Xeon).", "rev-vdW-DF2 stresses of the perfect crystal, for its lattice, in the DFT code (8 atoms): 86 s on 16 vCPUs (AMD EPYC).", "rev-vdW-DF2 single point, with a search for lower electronic states, in the DFT code, 2 runs (96 to 97 atoms): 198 to 314 s each on 8 vCPUs (AMD EPYC).", "RPBE+D4 stresses of the perfect crystal, for its lattice, in the DFT code (8 atoms): 76 s on 16 vCPUs (AMD EPYC).", "RPBE+D4 single point, with a search for lower electronic states, in the DFT code, 2 runs (96 to 97 atoms): 195 to 207 s each on 8 vCPUs (AMD EPYC).", "r²SCAN+rVV10 single point, with a search for lower electronic states, in the DFT code, 4 runs (214 to 215 atoms): 775 to 1,535 s each on 16 vCPUs (AMD EPYC, Intel Xeon).", "r²SCAN+rVV10 single point, with a search for lower electronic states, in the DFT code, 5 runs (214 to 215 atoms): 36 to 128 s each on one H200.", "rev-vdW-DF2 single point, with a search for lower electronic states, in the DFT code (215 atoms): 358 s on 16 vCPUs (AMD EPYC).", "rev-vdW-DF2 single point, with a search for lower electronic states, in the DFT code, 3 runs (214 to 215 atoms): 20 to 38 s each on one H200.", "RPBE+D4 single point, with a search for lower electronic states, in the DFT code (215 atoms): 575 s on 16 vCPUs (Intel Xeon).", "RPBE+D4 single point, with a search for lower electronic states, in the DFT code, 3 runs (214 to 215 atoms): 21 to 37 s each on one H200.", "r²SCAN+rVV10 relaxation, 4 runs (214 to 215 atoms): 27 to 33 s each on one H200.", "r²SCAN+rVV10 relaxation, 7 runs (214 to 215 atoms): 947 to 1,835 s each on 16 vCPUs (AMD EPYC 9755, Intel Xeon, Intel Xeon 6975P-C).", "r²SCAN+rVV10 relaxation, 2 runs (214 to 215 atoms): 49 to 52 s each on one H100.", "r²SCAN+rVV10 single point, with a search for lower electronic states, in the DFT code (215 atoms): 78 s on one H100.", "rev-vdW-DF2 single point, with a search for lower electronic states, in the DFT code (215 atoms): 32 s on one H100.", "RPBE+D4 single point, with a search for lower electronic states, in the DFT code (215 atoms): 31 s on one H100."]}